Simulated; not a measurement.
{"formula": "NiTa4S8", "space_group": "P-3m1", "property": "band gap", "method": {"name": "HSE06, without phonons or spin–orbit coupling", "program": "dft", "known_error": "In our tests HSE06 left no gap in two magnets that are measured to have one of about 1 eV or more."}, "notes": ["The calculation keeps the crystal's symmetry, so it could miss a gap that needs orbitals or charges to order, or atoms to pair.", "Spin–orbit coupling, which is left out, can open a gap in a partly filled 4d or 5d shell.", "The remaining notes are on the crystal's structure and ground state.", "Without a U, r²SCAN+rVV10 can turn an insulating sulfide or selenide with moments into a metal, as r²SCAN did GaV₄S₈ in our tests, though most such metals had no gap in HSE06 either.", "r²SCAN+rVV10 can give a metal moments that are too large, or that the real one lacks, and can choose the wrong order."], "caution": "The crystal's structure or ground state is in some doubt; see the notes after the results.", "values": {"band_gap_eV": 0.0}, "structure": {"cell": {"a": 3.33, "c": 24.21}, "sites": [["Ni", "1a", 0, 0, 0], ["Ta", "2c", 0, 0, 0.123], ["Ta", "2c", 0, 0, 0.374], ["S", "2d", "1/3", "2/3", 0.0576], ["S", "2d", "1/3", "2/3", 0.1865], ["S", "2d", "1/3", "2/3", 0.5618], ["S", "2d", "1/3", "2/3", 0.6903]], "relaxed_in": "r²SCAN+rVV10", "starting_structure": "a calculated one from the Alexandria database"}, "ground_state": {"method": "r²SCAN+rVV10", "program": "dft", "energy_above_hull_meV_per_atom": 65, "band_gap_eV": 0.0, "band_gap_with_spin_orbit_eV": 0.0, "magnetic_order": "antiferromagnetic"}, "notes_on_the_results": {"notes": ["The valence and conduction bands overlap, by at least 0.21 eV.", "The remaining notes are on the crystal's structure and ground state.", "The crystal lies 65 meV per atom above another structure of this formula, one built by analogy with a form of NiNb₄S₈, in space group P6_3/mmc.", "In its magnetic order, a distortion shifts atoms by up to 0.06 Å, which is averaged out in the structure that is given."]}, "run_times": {"this_property": ["HSE06 single point with band energies, 2 runs (52 atoms, 10 k-points, bands at 3 k-points, spin-polarised): 1.9 to 2.6 min each on 32 vCPUs (AMD EPYC).", "PBEsol+U single point, 5 runs (52 atoms, 6 k-points, spin-polarised): 27 to 52 s each on 4 vCPUs (AMD EPYC), summing to 2.7 min.", "PBEsol+U search for the lowest filling of the orbitals (52 atoms, 6 k-points, spin-polarised, light settings): 17 min on 16 vCPUs (AMD EPYC).", "Together these used 7.1 vCPU-hours."]}}